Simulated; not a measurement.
{"formula": "CsRbCdI4", "space_group": "P2_1/m", "property": "Bader charges", "method": {"name": "r²SCAN+rVV10, with Bader's analysis of the density", "program": "our DFT code", "known_error": "In our tests on over 100 crystals, our DFT code's and VASP's mean charges of an element differed by 0.01 e in the median, and by about 0.3 e at most, in perchlorates, where our DFT code's match a calculation with all the electrons."}, "notes": ["A Bader charge is not an oxidation state: in a salt it's usually smaller, and in an alloy it also counts how the atoms share the space.", "Our own script averages the atoms' charges, and gives any maximum of the density on a bond between two like atoms of a non-metal or metalloid to those atoms.", "The values leave out spin–orbit coupling.", "The remaining notes are on the crystal's structure and ground state.", "The gap of a halide in r²SCAN+rVV10 is typically 25 to 35% too narrow, by our tests.", "With spin–orbit coupling a gap in r²SCAN+rVV10 is usually too narrow, so it needn't be nearer the real one than the gap without."], "structure": {"cell": {"a": 7.745, "b": 8.262, "c": 10.759, "beta": 110.38}, "sites": [["Cs", "2e", 0.2276, 0.25, 0.4236], ["Rb", "2e", 0.2947, 0.25, 0.9561], ["Cd", "2e", 0.7039, 0.25, 0.7962], ["I", "2e", 0.8961, 0.25, 0.0688], ["I", "2e", 0.9124, 0.25, 0.6328], ["I", "4f", 0.463, 0.5135, 0.7378]], "relaxed_in": "r²SCAN+rVV10", "starting_structure": "a calculated one, made by putting other elements into a structure from the Materials Project or the Crystallography Open Database and relaxing it with the learned potential PET-OMat"}, "values": {"mean_charges_e": {"Cs": 0.84, "Rb": 0.84, "Cd": 0.78, "I": -0.62}, "mean_basin_volumes_Å3": {"Cs": 41.7, "Rb": 30.7, "Cd": 22.2, "I": 56.4}}, "ground_state": {"method": "r²SCAN+rVV10", "program": "our DFT code", "energy_above_hull_meV_per_atom": 5, "magnetic_order": "none"}, "run_times": {"this_property": ["Our DFT code, r²SCAN+rVV10 single point with Bader charges (14 atoms, 72 k-points): 25 s on 16 vCPUs (Intel Xeon)."]}}